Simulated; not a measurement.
{"formula": "YZrGe", "space_group": "I4/mmm", "property": "magnetic ground state among collinear orders", "method": {"name": "r²SCAN", "program": "dft", "known_error": "On metals with no moment on V to Ni or in an f shell in our tests, it told rightly whether a magnet has a net moment or is an antiferromagnet in 4 of 7, gave moments to 7 of 18 that have no magnetic order, and made weak magnets' moments several times too large. Its competing phases and elements may have used any of our builds. Put on one zero, their energies agreed within 0.13 meV per atom in nine of ten, but about one magnetic run in fifty ended in another state."}, "notes": ["The moments are spins alone, and a site's is that within a sphere whose radius is about 0.4 of its atom's shortest bond."], "caution": "Some of these results are doubtful; see the notes after them.", "values": {"magnetic_order": "ferromagnetic", "kind_of_order_is_decided_in_this_method": true, "net_moment_μB_per_formula_unit": 0.74, "magnetisation_T": 0.12, "site_moments_μB": {"Y": 0.19, "Zr": 0.18, "Ge": -0.04}, "spin_polarisation_at_fermi_level_percent": -4, "list_of_orders": [{"order": "parallel spins", "energy_meV_per_magnetic_atom": 0}, {"order": "spins opposed in half of the Zr–Zr pairs at 4.15 Å (no moment on Y and 0.4 μB on only half of the Zr)", "energy_meV_per_magnetic_atom": 8.2}, {"order": "no moments", "energy_meV_per_magnetic_atom": 12.4}]}, "structure": {"cell": {"a": 4.151, "c": 15.996}, "sites": [["Y", "4e", 0, 0, 0.178], ["Zr", "4c", 0, 0.5, 0], ["Ge", "4e", 0, 0, 0.3707]], "relaxed_in": "r²SCAN", "starting_structure": "a calculated one, made by putting other elements into a structure from the Materials Project or the Crystallography Open Database and relaxing it with the learned potential PET-OMat"}, "ground_state": {"method": "r²SCAN", "program": "dft", "energy_above_hull_meV_per_atom": 27}, "notes_on_the_results": {"notes": ["By their coarse meshes of k-points, the list's energies can be several meV off.", "The polarisation is averaged over about 0.1 eV, and is negative since it favours the minority spin.", "Another structure of this formula, one built by analogy with a form of YTiGe, in space group P4/nmm, lies 18 meV per atom below the crystal.", "DFT often gives a metal weak moments that the real one lacks, so this one's may not be real.", "This is the lowest state found from 11 collinear starts. The list's distances and energies, per Y or Zr atom, are from rougher runs with fewer k-points, on the structure relaxed from parallel spins. With the two compared states relaxed and with the full k-points, the best other state lies 6.4 meV per Y or Zr atom higher."]}}